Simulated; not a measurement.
{"material": "Pb(111) on Al₂O₃(11−20) (corundum structure)", "family": "metal films on oxides and halides", "design": {"metal": "Pb(111)", "substrate": "Al2O3(11-20)"}, "interface": "Pb(111) on Al₂O₃(11−20) (corundum structure)", "metal_structure": "fcc", "model": "A clean film on a clean face, at 0 K. It is strained to a common cell with at least six of its atoms to a layer, and never to a smaller one or a multiple of that, even where the two lattices match, so it usually meets the face at many different sites. The work of adhesion is the work to part them, or twice the metal's surface energy if that is less. The contact angle follows from it by the Young–Dupré equation.", "method": "r²SCAN+rVV10 with PAW at 450 eV, in the DFT code. The learned potential PET-MAD searched for the face's reconstruction and the film's placing, and DFT relaxed the lowest that it found, with the ceramic's lower half held and the film's outer layers rigid. There is no dipole correction. Each material's crystal and surface energy, and an insulator's band edges, were calculated once beforehand, and aren't among this design's timed runs.", "check_against_measurements": {"summary": "The work of adhesion was compared with published wetting, mostly read at second hand (Harding 1970, Ogino 1973, Li 1992, Gladkikh 2015, and others). Nearly all is of liquid drops, whose works were divided by 0.78, the median ratio of the liquids' measured tensions to the calculated surface energies. On 46 pairs, changes were 0.73 J/m² off, against 0.84 for predicting none, but changes of substrate alone were no better than predicting none, and Fe, Co and Ni on silica came out about 1 J/m² too low. So the least change is supported only for a change of metal. A single contact angle, fitted to all pairs, does better, at 0.60. Pairs that reacted in the laboratory were left out, though some are allowed here, such as Ti on MgO. The angle was not scored, and the height and the barrier are unchecked. Three pairs that were found later, on Y₂O₃ and BaTiO₃, were missed by 0.4 to 0.6 J/m², and leave those figures nearly as they are. Only 16 of the listed crystals were compared, so the rest are unchecked, as are films of Sb, Bi and compounds.", "properties": {"work of adhesion": {"bar": "missed, with an error in a change of 0.73 J/m² where at most 0.45 was allowed, and 73% of signs right where 80% were needed", "least_change_taken_as_resolved": "0.8 J/m²"}}, "failed": {"a work of adhesion's change between two substrates": "an error in a change of 0.68 J/m², against a bar of 0.45 and 0.60 for predicting no change"}}, "work_of_adhesion_J_per_m2": 0.46, "work_to_part_J_per_m2": 0.46, "work_to_part_before_sides_relax_J_per_m2": 0.52, "work_to_part_by_PET_MAD_J_per_m2": 0.24, "given_back_as_sides_relax_J_per_m2": {"film": 0.02, "ceramic": 0.04}, "contact_angle_degrees": 90, "metal_surface_energy_J_per_m2": 0.47, "ceramic_surface_energy_mean_of_both_faces_J_per_m2": 2.51, "first_layer_above_highest_ceramic_atom_angstrom": 2.57, "first_layer_to_nearest_ceramic_atom": {"Pb–O": {"least_angstrom": 2.51, "mean_angstrom": 3.11, "film_atoms": 10, "film_atoms_near_the_least": 2, "near_means_within_angstrom": 0.35}, "Pb–Al": {"least_angstrom": 3.49, "mean_angstrom": 3.6, "film_atoms": 10, "film_atoms_near_the_least": 10, "near_means_within_angstrom": 0.35}}, "in_the_top_angstrom_of_a_cell_of_the_bare_face": "3 O and 4 Al", "area_angstrom2": 106.8, "film_principal_strains": [0.0103, -0.0057], "angle_as_laid_between_film_shortest_in_plane_bond_and_face_shortest_repeat_degrees": 23.4, "k_mesh": [4, 2, 1], "electron_barrier_with_HSE06_edges_eV": 2.63, "ceramic_HSE06_gap_on_its_mesh_eV": 8.16, "barrier_range_over_the_middle_atoms_eV": 0.35, "barrier_definition": "The bulk's HSE06 conduction edge, lined up on the electrostatic potential at the slab's middle atoms, less the slab's r²SCAN+rVV10 Fermi level. The range is the span of those atoms' line-ups. That span is between single sites of a thin, relaxed slab, and isn't the mean's error. In 173 test designs the innermost atoms alone moved the mean by at most about 0.25 eV.", "bulk_HSE06_and_r2SCAN_edges_seconds_on_16_CPUs": 27, "structure_relaxed_by_PET_MAD": {"cell_angstrom": [[-6.986, 0.0, 0.0], [-1.562, -15.282, 0.0], [0.0, 0.0, 31.586]], "elements": ["O", "O", "O", "O", "O", "O", "O", "O", "O", "Al", "Al", "Al", "Al", "Al", "Al", "Al", "Al", "Al", "Al", "Al", "Al", "O", "O", "O", "O", "O", "O", "O", "O", "O", "O", "O", "O", "O", "O", "O", "O", "O", "O", "Al", "Al", "Al", "Al", "Al", "Al", "Al", "Al", "Al", "Al", "Al", "Al", "O", "O", "O", "O", "O", "O", "O", "O", "O", "O", "O", "O", "O", "O", "O", "O", "O", "O", "Al", "Al", "Al", "Al", "Al", "Al", "Al", "Al", "Al", "Al", "Al", "Al", "O", "O", "O", "O", "O", "O", "O", "O", "O", "O", "O", "O", "O", "O", "O", "O", "O", "O", "Al", "Al", "Al", "Al", "Al", "Al", "Al", "Al", "Al", "Al", "Al", "Al", "O", "O", "O", "O", "O", "O", "O", "O", "O", "Pb", "Pb", "Pb", "Pb", "Pb", "Pb", "Pb", "Pb", "Pb", "Pb", "Pb", "Pb", "Pb", "Pb", "Pb", "Pb", "Pb", "Pb", "Pb", "Pb", "Pb", "Pb", "Pb", "Pb", "Pb", "Pb", "Pb", "Pb", "Pb", "Pb", "Pb", "Pb", "Pb", "Pb", "Pb", "Pb", "Pb", "Pb", "Pb", "Pb"], "positions_angstrom": [[-2.789, -10.191, 5.5], [-2.269, -5.097, 5.5], [-1.748, -0.003, 5.5], [-5.044, -8.379, 5.752], [-4.524, -3.286, 5.752], [-5.565, -13.473, 5.752], [-6.997, -6.903, 5.753], [-6.476, -1.809, 5.753], [-7.517, -11.997, 5.753], [-3.434, -8.861, 6.387], [-2.913, -3.767, 6.387], [-3.954, -13.955, 6.387], [-1.623, -6.426, 6.388], [-1.103, -1.332, 6.388], [-2.144, -11.52, 6.388], [-5.259, -6.702, 6.476], [-4.738, -1.608, 6.476], [-5.78, -11.796, 6.476], [-6.782, -8.582, 6.475], [-6.262, -3.488, 6.475], [-7.303, -13.676, 6.475], [-1.558, -8.411, 7.044], [-1.038, -3.317, 7.044], [-2.079, -13.505, 7.044], [-3.499, -6.872, 7.046], [-2.978, -1.778, 7.046], [-4.019, -11.966, 7.046], [-6.281, -10.188, 7.277], [-5.76, -5.094, 7.277], [-5.24, -0.0, 7.277], [-6.021, -7.641, 7.971], [-5.5, -2.548, 7.971], [-6.542, -12.735, 7.971], [-1.271, -5.855, 8.097], [-0.75, -0.761, 8.097], [-1.791, -10.949, 8.097], [-3.785, -9.427, 8.097], [-3.264, -4.333, 8.097], [-4.306, -14.521, 8.097], [-6.594, -6.115, 8.82], [-6.073, -1.021, 8.82], [-7.115, -11.209, 8.82], [-5.447, -9.167, 8.821], [-4.927, -4.073, 8.821], [-5.968, -14.261, 8.821], [-1.98, -9.124, 8.76], [-1.46, -4.03, 8.76], [-2.501, -14.218, 8.76], [-3.076, -6.158, 8.76], [-2.555, -1.064, 8.76], [-3.596, -11.252, 8.76], [-7.271, -9.407, 9.521], [-6.75, -4.314, 9.521], [-7.792, -14.501, 9.521], [-4.77, -5.874, 9.521], [-4.249, -0.78, 9.521], [-5.29, -10.968, 9.521], [-2.527, -7.641, 9.713], [-2.007, -2.547, 9.713], [-3.048, -12.735, 9.713], [-2.789, -10.189, 10.3], [-2.268, -5.094, 10.298], [-1.748, -0.0, 10.304], [-5.036, -8.43, 10.504], [-4.516, -3.332, 10.503], [-5.556, -13.524, 10.506], [-7.005, -6.853, 10.503], [-6.485, -1.757, 10.506], [-7.525, -11.949, 10.505], [-3.336, -8.7, 11.211], [-2.819, -3.608, 11.208], [-3.857, -13.794, 11.213], [-1.721, -6.582, 11.208], [-1.202, -1.49, 11.212], [-2.239, -11.674, 11.209], [-5.187, -6.611, 11.152], [-4.665, -1.518, 11.154], [-5.706, -11.704, 11.152], [-6.855, -8.67, 11.153], [-6.336, -3.577, 11.15], [-7.377, -13.764, 11.152], [-1.531, -8.404, 11.899], [-1.011, -3.309, 11.896], [-2.053, -13.5, 11.905], [-3.525, -6.88, 11.898], [-3.003, -1.784, 11.906], [-4.044, -11.973, 11.899], [-6.28, -10.188, 12.045], [-5.761, -5.093, 12.043], [-5.24, 0.0, 12.048], [-6.022, -7.641, 12.766], [-5.5, -2.544, 12.768], [-6.542, -12.736, 12.769], [-1.309, -5.87, 12.96], [-0.794, -0.791, 12.98], [-1.829, -10.975, 12.963], [-3.746, -9.409, 12.967], [-3.229, -4.308, 12.958], [-4.263, -14.491, 12.978], [-6.522, -6.044, 13.527], [-6.004, -0.949, 13.523], [-7.042, -11.136, 13.524], [-5.518, -9.236, 13.53], [-4.999, -4.145, 13.523], [-6.036, -14.332, 13.523], [-1.897, -8.978, 13.594], [-1.383, -3.923, 13.572], [-2.425, -14.083, 13.595], [-3.162, -6.302, 13.59], [-2.633, -1.212, 13.601], [-3.674, -11.363, 13.575], [-7.279, -9.469, 14.269], [-6.762, -4.373, 14.266], [-7.802, -14.563, 14.271], [-4.764, -5.812, 14.265], [-4.24, -0.72, 14.27], [-5.28, -10.908, 14.268], [-2.526, -7.637, 14.516], [-2.005, -2.576, 14.524], [-3.05, -12.718, 14.521], [-13.709, -12.308, 17.415], [-10.179, -12.388, 17.155], [-8.497, -15.386, 17.407], [-11.991, -15.354, 17.41], [-10.288, -18.332, 17.181], [-8.39, -21.499, 17.46], [-13.734, -18.44, 17.426], [-11.844, -21.462, 17.418], [-8.526, -9.281, 17.416], [-11.982, -9.248, 17.433], [-13.768, -10.307, 20.142], [-10.294, -10.321, 20.16], [-8.499, -13.355, 20.151], [-11.997, -13.351, 20.171], [-10.237, -16.411, 20.169], [-8.478, -19.456, 20.148], [-13.726, -16.408, 20.171], [-11.969, -19.454, 20.172], [-10.166, -22.525, 20.184], [-13.646, -22.517, 20.184], [-6.89, -8.311, 23.226], [-10.383, -8.311, 23.226], [-8.599, -11.368, 23.226], [-12.092, -11.368, 23.226], [-10.309, -14.424, 23.226], [-8.526, -17.48, 23.226], [-13.802, -14.424, 23.226], [-12.018, -17.48, 23.226], [-10.235, -20.537, 23.226], [-13.728, -20.537, 23.226], [-13.826, -12.386, 26.086], [-10.334, -12.386, 26.086], [-8.55, -15.443, 26.086], [-12.043, -15.443, 26.086], [-10.26, -18.499, 26.086], [-8.476, -21.556, 26.086], [-13.753, -18.499, 26.086], [-11.969, -21.556, 26.086], [-8.624, -9.33, 26.086], [-12.117, -9.33, 26.086]]}, "structure_relaxed_by_DFT": {"cell_angstrom": [[-6.986, 0.0, 0.0], [-1.562, -15.282, 0.0], [0.0, 0.0, 31.586]], "elements": ["O", "O", "O", "O", "O", "O", "O", "O", "O", "Al", "Al", "Al", "Al", "Al", "Al", "Al", "Al", "Al", "Al", "Al", "Al", "O", "O", "O", "O", "O", "O", "O", "O", "O", "O", "O", "O", "O", "O", "O", "O", "O", "O", "Al", "Al", "Al", "Al", "Al", "Al", "Al", "Al", "Al", "Al", "Al", "Al", "O", "O", "O", "O", "O", "O", "O", "O", "O", "O", "O", "O", "O", "O", "O", "O", "O", "O", "Al", "Al", "Al", "Al", "Al", "Al", "Al", "Al", "Al", "Al", "Al", "Al", "O", "O", "O", "O", "O", "O", "O", "O", "O", "O", "O", "O", "O", "O", "O", "O", "O", "O", "Al", "Al", "Al", "Al", "Al", "Al", "Al", "Al", "Al", "Al", "Al", "Al", "O", "O", "O", "O", "O", "O", "O", "O", "O", "Pb", "Pb", "Pb", "Pb", "Pb", "Pb", "Pb", "Pb", "Pb", "Pb", "Pb", "Pb", "Pb", "Pb", "Pb", "Pb", "Pb", "Pb", "Pb", "Pb", "Pb", "Pb", "Pb", "Pb", "Pb", "Pb", "Pb", "Pb", "Pb", "Pb", "Pb", "Pb", "Pb", "Pb", "Pb", "Pb", "Pb", "Pb", "Pb", "Pb"], "positions_angstrom": [[-2.789, -10.191, 5.5], [-2.269, -5.097, 5.5], [-1.748, -0.003, 5.5], [-5.044, -8.379, 5.752], [-4.524, -3.286, 5.752], [-5.565, -13.473, 5.752], [-6.997, -6.903, 5.753], [-6.476, -1.809, 5.753], [-7.517, -11.997, 5.753], [-3.434, -8.861, 6.387], [-2.913, -3.767, 6.387], [-3.954, -13.955, 6.387], [-1.623, -6.426, 6.388], [-1.103, -1.332, 6.388], [-2.144, -11.52, 6.388], [-5.259, -6.702, 6.476], [-4.738, -1.608, 6.476], [-5.78, -11.796, 6.476], [-6.782, -8.582, 6.475], [-6.262, -3.488, 6.475], [-7.303, -13.676, 6.475], [-1.558, -8.411, 7.044], [-1.038, -3.317, 7.044], [-2.079, -13.505, 7.044], [-3.499, -6.872, 7.046], [-2.978, -1.778, 7.046], [-4.019, -11.966, 7.046], [-6.281, -10.188, 7.277], [-5.76, -5.094, 7.277], [-5.24, -0.0, 7.277], [-6.021, -7.641, 7.971], [-5.5, -2.548, 7.971], [-6.542, -12.735, 7.971], [-1.271, -5.855, 8.097], [-0.75, -0.761, 8.097], [-1.791, -10.949, 8.097], [-3.785, -9.427, 8.097], [-3.264, -4.333, 8.097], [-4.306, -14.521, 8.097], [-6.594, -6.115, 8.82], [-6.073, -1.021, 8.82], [-7.115, -11.209, 8.82], [-5.447, -9.167, 8.821], [-4.927, -4.073, 8.821], [-5.968, -14.261, 8.821], [-1.98, -9.124, 8.76], [-1.46, -4.03, 8.76], [-2.501, -14.218, 8.76], [-3.076, -6.158, 8.76], [-2.555, -1.064, 8.76], [-3.596, -11.252, 8.76], [-7.271, -9.407, 9.521], [-6.75, -4.314, 9.521], [-7.792, -14.501, 9.521], [-4.77, -5.874, 9.521], [-4.249, -0.78, 9.521], [-5.29, -10.968, 9.521], [-2.527, -7.641, 9.713], [-2.007, -2.547, 9.713], [-3.048, -12.735, 9.713], [-2.787, -10.188, 10.277], [-2.267, -5.094, 10.276], [-1.747, -0.0, 10.281], [-5.031, -8.427, 10.477], [-4.51, -3.331, 10.476], [-5.551, -13.521, 10.478], [-7.009, -6.856, 10.477], [-6.489, -1.76, 10.478], [-7.531, -11.951, 10.476], [-3.338, -8.7, 11.212], [-2.821, -3.61, 11.211], [-3.859, -13.794, 11.212], [-1.715, -6.58, 11.212], [-1.197, -1.489, 11.213], [-2.234, -11.672, 11.212], [-5.195, -6.609, 11.168], [-4.672, -1.518, 11.166], [-5.716, -11.703, 11.166], [-6.846, -8.671, 11.166], [-6.324, -3.58, 11.167], [-7.369, -13.763, 11.165], [-1.532, -8.402, 11.876], [-1.012, -3.31, 11.87], [-2.055, -13.499, 11.88], [-3.522, -6.878, 11.872], [-3.001, -1.784, 11.882], [-4.042, -11.971, 11.872], [-6.282, -10.188, 12.026], [-5.759, -5.094, 12.028], [-5.24, -0.0, 12.025], [-6.019, -7.641, 12.71], [-5.5, -2.545, 12.707], [-6.541, -12.736, 12.705], [-1.299, -5.861, 12.923], [-0.786, -0.779, 12.941], [-1.822, -10.963, 12.93], [-3.753, -9.417, 12.928], [-3.234, -4.322, 12.925], [-4.271, -14.502, 12.939], [-6.52, -6.061, 13.557], [-6.001, -0.964, 13.538], [-7.042, -11.151, 13.55], [-5.52, -9.223, 13.545], [-5.0, -4.13, 13.555], [-6.04, -14.319, 13.535], [-1.896, -8.984, 13.576], [-1.377, -3.938, 13.545], [-2.426, -14.098, 13.571], [-3.159, -6.283, 13.565], [-2.631, -1.196, 13.579], [-3.673, -11.346, 13.55], [-7.271, -9.453, 14.227], [-6.756, -4.358, 14.223], [-7.796, -14.547, 14.222], [-4.765, -5.827, 14.228], [-4.246, -0.734, 14.226], [-5.284, -10.923, 14.22], [-2.53, -7.631, 14.46], [-1.998, -2.574, 14.457], [-3.054, -12.718, 14.456], [-13.725, -12.416, 17.003], [-10.179, -12.441, 16.945], [-8.523, -15.485, 17.081], [-11.923, -15.377, 17.116], [-10.297, -18.431, 16.937], [-8.428, -21.591, 17.021], [-13.68, -18.437, 17.006], [-11.815, -21.526, 17.078], [-8.594, -9.414, 17.083], [-11.966, -9.246, 17.071], [-13.801, -10.392, 19.73], [-10.316, -10.32, 19.866], [-8.491, -13.411, 19.848], [-12.059, -13.426, 19.841], [-10.209, -16.447, 19.868], [-8.437, -19.536, 19.757], [-13.753, -16.54, 19.78], [-11.962, -19.549, 19.845], [-10.142, -22.552, 19.809], [-13.721, -22.594, 19.792], [-6.882, -8.227, 22.684], [-10.375, -8.227, 22.684], [-8.592, -11.283, 22.684], [-12.085, -11.283, 22.684], [-10.302, -14.34, 22.684], [-8.518, -17.396, 22.684], [-13.794, -14.34, 22.684], [-12.011, -17.396, 22.684], [-10.228, -20.452, 22.684], [-13.721, -20.452, 22.684], [-13.819, -12.302, 25.544], [-10.326, -12.302, 25.544], [-8.543, -15.358, 25.544], [-12.036, -15.358, 25.544], [-10.252, -18.415, 25.544], [-8.469, -21.471, 25.544], [-13.745, -18.415, 25.544], [-11.962, -21.471, 25.544], [-8.617, -9.246, 25.544], [-12.11, -9.246, 25.544]]}, "run_times": ["search of a film's placings with PET-MAD (160 atoms): 88 s on 16 vCPUs (AMD EPYC).", "r²SCAN+rVV10 relaxation of a slab, 5 runs (40 to 160 atoms): 40 to 798 s each on 16 vCPUs (AMD EPYC, Intel Xeon).", "r²SCAN+rVV10 levels of a slab (160 atoms): 97 s on 16 vCPUs (AMD EPYC)."]}